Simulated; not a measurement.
{"material": "amorphous SiO₂/largely crystalline HfO₂ with an oxide layer of 75% Ce and 25% V", "family": "dipole layers between amorphous silica and largely crystalline hafnia", "design": {"dopant": "V", "codopant": "Ce", "share": 75}, "added_cations_1e14_per_cm2": {"Ce": 5.44, "V": 1.81}, "method": "Learned potentials made this structure. NEP89 quenched the two films, and PET-MAD relaxed them, and then, with every mass set to 25 u, melted the middle of the stack at 5000 K, held it at 3200 K for 4.5 ps, cooled it to 1400 K in 9 ps and then to 100 K, and relaxed it. r²SCAN at 500 eV (PAW, Γ point, dipole correction) then relaxed it for up to 12 steps, towards 0.12 eV/Å. Atoms tagged 0 stayed where the potentials put them, and those tagged 2 moved as one body. The undoped stacks' and crystalline oxides' values were calculated beforehand in the DFT code, with the same PAW files. A threshold shift is the vacuum step of a blank, which is the same stack with a layer of HfO₂, less this stack's.", "check_against_measurements": "This method missed its check: for six elements, differences between mean shifts were 0.32 V off, where 0.25 was allowed and predicting no change gives 0.44. That supports a large change's direction, and not its size. The other quantities are unchecked. No measured shift was compared for Ce. No measured shift was compared for V.", "limits": "There is no silicon channel, gate metal or fixed charge, and the layer was put at the interface by hand. The potentials have no explicit long-range electrostatics. PET-MAD's energies favour large dipoles more than r²SCAN's do, so it probably exaggerates differences between layers. The slab's free faces can set its gap. The melt's height is fixed by an assumed volume for each oxide, which the added thickness mostly repeats.", "note": "This is one small glass. Its step scatters from glass to glass by 0.6 to 1.2 V, depending on the layer, so only the mean of many is a prediction. A state's shares are as the DFT code divides it among the atoms, and another division would give other shares.", "zero_of_the_shifts": "The blank only adds HfO₂ to HfO₂, which should shift nothing, yet its vacuum step lies 0.26 ± 0.05 V from that of the stack with no layer, for an unknown cause. So the zero of these shifts is unsure by about that much, and those from the blank were mostly more negative than the measured ones.", "threshold_shift_of_all_cells_V": {"mean": -0.461, "standard_error": 0.061, "cells": 122, "mean_from_the_stack_with_no_layer": -0.198}, "r2SCAN": {"vacuum_step_hafnia_less_silica_eV": -1.724, "slab_gap_eV": 1.628, "highest_filled_state_shares": {"O": 0.87, "Si": 0.0, "Hf": 0.02, "Ce": 0.11, "V": 0.0}, "lowest_empty_state_shares": {"O": 0.03, "Si": 0.0, "Hf": 0.0, "Ce": 0.95, "V": 0.01}, "threshold_shift_V": -0.171, "largest_force_left_eV_per_angstrom": 0.188, "dopants": {"Ce": {"effective_coordination_number": 4.97, "oxygen_bond_angstrom": 2.219, "share_of_its_oxygens_on_Si": 0.38, "share_of_its_oxygens_on_Hf": 0.46}, "V": {"effective_coordination_number": 3.89, "oxygen_bond_angstrom": 1.707, "share_of_its_oxygens_on_Si": 0.12, "share_of_its_oxygens_on_Hf": 0.62}}, "Si_O_Si_bridges": 43, "oxygens_on_one_Si": 10, "O_O_bonds": 0}, "structure_from_the_learned_potentials": {"cell_angstrom": [10.5, 10.5, 30.0], "elements": "O O O O Si Si O Si Si Si Si O O Si O O O O Si O O O Si O O O Si Si O Si Si Si Si O O O O Si O O O Si O Si O O O O Si O O O O O O Si Si O Si O O O O O Si O O O O Si O O Hf O O O O O O O O O O O O O O Hf O Hf O Hf O O Hf O O O O O Hf Hf O Hf O O O O O Hf O Hf Hf Hf O Hf O Hf O Hf O O O O O O Hf Hf Hf O Hf O O O Hf Hf Hf O O O O Hf Hf O Ce O Ce O Ce O O O Ce Ce O O V O O V O Ce O O O O O O O", "tags": "1110011010111111010010010010010001010111011110111000001101001110101001011121111211222112221122121211212122222221122212121212111222121121211211121111111111111111111111111", "positions_angstrom": [[2.05, 3.217, 10.753], [6.881, 6.734, 13.694], [0.368, 6.161, 13.9], [1.158, 9.436, 7.448], [10.282, 9.322, 8.255], [7.211, 5.777, 12.439], [4.92, 0.803, 13.45], [3.871, 9.848, 6.763], [10.027, 2.216, 13.053], [7.702, 5.45, 6.714], [4.296, 0.047, 9.539], [6.369, 1.796, 11.266], [0.919, 5.552, 11.325], [1.08, 9.32, 13.13], [3.976, 7.176, 10.866], [0.063, 3.761, 12.972], [6.388, 6.367, 6.515], [1.966, 8.236, 12.342], [8.786, 3.986, 9.107], [4.925, 8.612, 6.593], [10.326, 4.29, 9.426], [4.45, 1.598, 9.084], [5.206, 7.167, 7.276], [3.592, 0.531, 15.982], [5.641, 7.363, 8.841], [8.546, 9.056, 5.675], [3.461, 7.6, 12.353], [4.771, 2.083, 7.571], [7.656, 3.997, 5.98], [1.296, 4.494, 10.103], [1.164, 9.407, 5.837], [3.706, 4.853, 8.171], [9.131, 0.048, 6.078], [4.778, 5.011, 9.427], [3.899, 6.18, 7.235], [8.029, 3.603, 10.452], [9.299, 10.493, 7.707], [7.376, 2.972, 11.769], [6.663, 4.205, 12.584], [5.59, 9.789, 17.853], [9.624, 7.906, 7.794], [9.928, 10.475, 11.062], [6.377, 9.319, 14.608], [6.861, 7.806, 14.954], [5.877, 10.145, 9.736], [0.422, 7.996, 5.429], [3.472, 0.024, 10.905], [6.472, 6.327, 11.114], [5.216, 6.447, 10.104], [3.931, 3.467, 7.339], [6.352, 2.299, 7.439], [4.395, 0.877, 6.528], [0.125, 0.099, 5.371], [2.744, 9.601, 5.578], [0.641, 9.083, 14.667], [5.533, 9.815, 13.32], [9.46, 7.758, 6.158], [10.435, 1.643, 14.516], [7.792, 2.586, 6.785], [8.871, 6.288, 5.938], [8.436, 2.261, 12.757], [1.161, 1.826, 17.031], [8.825, 5.707, 12.218], [8.246, 1.367, 5.796], [6.834, 0.253, 10.897], [8.867, 2.793, 7.996], [8.415, 0.272, 10.575], [2.251, 5.004, 8.87], [7.91, 5.144, 8.32], [10.377, 5.372, 12.584], [3.472, 9.816, 8.351], [0.106, 9.716, 9.794], [9.872, 4.121, 20.509], [1.254, 9.554, 17.019], [1.402, 9.327, 24.626], [8.388, 7.642, 18.888], [3.122, 3.725, 18.851], [3.263, 0.582, 18.736], [4.306, 5.869, 17.903], [6.644, 5.829, 24.629], [3.488, 5.783, 20.824], [0.473, 5.818, 20.523], [1.716, 7.577, 22.809], [9.46, 9.332, 24.576], [9.456, 5.836, 24.584], [10.18, 9.477, 12.305], [5.527, 9.476, 20.62], [5.497, 0.58, 24.198], [4.247, 4.087, 22.616], [8.089, 5.833, 23.107], [0.094, 1.378, 11.692], [4.244, 7.687, 20.472], [4.246, 0.58, 22.611], [6.972, 4.082, 22.813], [7.277, 2.481, 19.093], [6.971, 0.581, 22.813], [8.551, 4.161, 18.977], [4.202, 5.839, 24.574], [6.099, 4.329, 19.688], [5.525, 1.972, 20.12], [5.5, 4.081, 24.201], [4.27, 0.54, 20.603], [6.97, 7.581, 22.816], [1.636, 2.258, 19.026], [1.72, 0.58, 22.809], [9.499, 0.581, 22.623], [9.458, 2.331, 24.578], [6.645, 9.331, 24.629], [1.717, 4.083, 22.804], [2.834, 9.329, 23.093], [4.203, 9.332, 24.566], [9.615, 0.544, 20.511], [1.435, 0.44, 15.607], [0.254, 0.579, 24.204], [9.498, 4.083, 22.624], [5.496, 7.58, 24.202], [7.105, 2.881, 15.101], [0.255, 4.08, 24.205], [7.973, 0.466, 19.19], [0.252, 7.578, 24.207], [2.972, 9.383, 20.936], [1.401, 5.826, 24.627], [0.345, 2.355, 20.687], [1.401, 2.333, 24.62], [8.313, 2.37, 20.893], [0.457, 7.589, 18.623], [4.313, 3.892, 20.416], [2.837, 5.831, 23.096], [8.087, 9.331, 23.105], [4.204, 2.332, 24.565], [7.337, 5.824, 19.088], [6.645, 2.331, 24.625], [1.367, 4.038, 15.908], [5.971, 7.254, 19.581], [8.089, 2.331, 23.104], [9.784, 7.484, 20.452], [2.836, 2.332, 23.091], [8.364, 5.861, 20.941], [8.291, 9.236, 20.998], [9.499, 7.578, 22.623], [5.609, 7.316, 15.902], [1.562, 9.249, 18.999], [7.056, 9.147, 19.354], [4.246, 7.579, 22.613], [5.319, 2.549, 14.899], [4.554, 4.649, 15.521], [10.378, 7.465, 16.119], [4.421, 8.707, 13.012], [1.942, 5.79, 18.389], [3.482, 6.289, 13.28], [0.543, 3.907, 18.675], [5.475, 1.921, 17.377], [9.815, 3.406, 16.62], [2.949, 1.748, 12.07], [1.955, 0.194, 13.437], [0.278, 9.21, 20.657], [5.301, 5.754, 16.61], [3.042, 2.244, 20.956], [3.298, 3.033, 13.662], [4.528, 0.536, 17.423], [6.841, 5.284, 17.166], [2.361, 5.076, 14.58], [0.538, 0.529, 19.103], [3.04, 7.832, 18.92], [8.419, 2.227, 17.41], [8.283, 7.868, 15.672], [1.936, 6.58, 16.38], [9.826, 5.606, 16.814], [6.662, 9.794, 12.16]]}, "structure_after_r2SCAN": {"cell_angstrom": [10.5, 10.5, 30.0], "elements": "O O O O Si Si O Si Si Si Si O O Si O O O O Si O O O Si O O O Si Si O Si Si Si Si O O O O Si O O O Si O Si O O O O Si O O O O O O Si Si O Si O O O O O Si O O O O Si O O Hf O O O O O O O O O O O O O O Hf O Hf O Hf O O Hf O O O O O Hf Hf O Hf O O O O O Hf O Hf Hf Hf O Hf O Hf O Hf O O O O O O Hf Hf Hf O Hf O O O Hf Hf Hf O O O O Hf Hf O Ce O Ce O Ce O O O Ce Ce O O V O O V O Ce O O O O O O O", "tags": "1110011010111111010010010010010001010111011110111000001101001110101001011121111211222112221122121211212122222221122212121212111222121121211211121111111111111111111111111", "positions_angstrom": [[1.972, 3.027, 10.635], [6.834, 6.438, 13.675], [0.302, 5.8, 13.949], [1.158, 9.436, 7.448], [10.282, 9.322, 8.255], [7.2, 5.546, 12.392], [4.991, 0.519, 13.679], [3.871, 9.848, 6.763], [9.935, 1.951, 13.069], [7.702, 5.45, 6.714], [4.311, 0.042, 9.521], [6.327, 1.59, 11.284], [0.938, 5.323, 11.391], [0.971, 8.957, 13.076], [4.056, 7.024, 10.949], [0.097, 3.45, 12.985], [6.388, 6.367, 6.515], [1.915, 7.929, 12.287], [8.786, 3.986, 9.107], [4.925, 8.612, 6.593], [10.311, 4.314, 9.416], [4.45, 1.598, 9.084], [5.206, 7.167, 7.276], [3.282, -0.271, 15.979], [5.641, 7.363, 8.841], [8.546, 9.056, 5.675], [3.42, 7.316, 12.421], [4.771, 2.083, 7.571], [7.656, 3.997, 5.98], [1.304, 4.383, 10.069], [1.164, 9.407, 5.837], [3.706, 4.853, 8.171], [9.131, 0.048, 6.078], [4.809, 4.973, 9.393], [3.899, 6.18, 7.235], [8.009, 3.45, 10.4], [9.299, 10.493, 7.707], [7.329, 2.792, 11.69], [6.599, 4.0, 12.513], [5.257, 9.13, 17.835], [9.624, 7.906, 7.794], [9.865, 10.244, 11.077], [6.406, 8.961, 14.599], [6.77, 7.428, 14.982], [5.873, 10.07, 9.646], [0.422, 7.996, 5.429], [3.554, -0.038, 10.928], [6.564, 6.181, 11.05], [5.274, 6.386, 10.089], [3.931, 3.467, 7.339], [6.352, 2.299, 7.439], [4.395, 0.877, 6.528], [0.125, 0.099, 5.371], [2.744, 9.601, 5.578], [0.44, 8.617, 14.564], [5.48, 9.508, 13.384], [9.46, 7.758, 6.158], [10.258, 1.317, 14.509], [7.792, 2.586, 6.785], [8.871, 6.288, 5.938], [8.371, 2.089, 12.704], [0.802, 1.156, 17.007], [8.82, 5.4, 12.224], [8.246, 1.367, 5.796], [6.761, 0.042, 10.906], [8.867, 2.793, 7.996], [8.348, 0.016, 10.628], [2.251, 5.004, 8.87], [7.91, 5.144, 8.32], [10.367, 5.064, 12.593], [3.472, 9.816, 8.351], [0.128, 9.653, 9.789], [9.474, 3.282, 20.471], [0.95, 8.848, 16.976], [0.996, 8.444, 24.587], [7.982, 6.777, 18.894], [2.751, 2.91, 18.842], [2.944, -0.148, 18.668], [3.946, 5.126, 17.533], [6.239, 4.945, 24.59], [3.158, 4.909, 20.809], [0.046, 4.984, 20.511], [1.311, 6.693, 22.77], [9.054, 8.448, 24.537], [9.05, 4.953, 24.545], [10.09, 9.149, 12.23], [5.133, 8.597, 20.58], [5.091, -0.304, 24.158], [3.841, 3.203, 22.577], [7.683, 4.949, 23.068], [0.037, 1.118, 11.737], [3.828, 6.816, 20.414], [3.841, -0.304, 22.572], [6.567, 3.198, 22.774], [6.916, 1.621, 19.024], [6.566, -0.303, 22.774], [8.164, 3.337, 18.898], [3.797, 4.956, 24.535], [5.686, 3.455, 19.584], [5.154, 1.075, 20.022], [5.095, 3.197, 24.162], [3.89, -0.326, 20.552], [6.565, 6.697, 22.776], [1.263, 1.442, 19.023], [1.314, -0.304, 22.77], [9.093, -0.303, 22.584], [9.053, 1.447, 24.539], [6.24, 8.447, 24.59], [1.312, 3.2, 22.764], [2.429, 8.445, 23.054], [3.798, 8.448, 24.527], [9.257, -0.304, 20.47], [1.217, -0.19, 15.62], [-0.152, -0.305, 24.165], [9.092, 3.2, 22.585], [5.091, 6.696, 24.162], [7.409, 2.749, 15.145], [-0.151, 3.196, 24.166], [7.631, -0.399, 19.159], [-0.154, 6.694, 24.168], [2.571, 8.532, 20.87], [0.995, 4.942, 24.588], [-0.045, 1.512, 20.676], [0.996, 1.449, 24.581], [7.919, 1.522, 20.843], [0.062, 6.804, 18.528], [3.929, 3.027, 20.387], [2.432, 4.947, 23.057], [7.681, 8.447, 23.066], [3.798, 1.448, 24.526], [6.921, 4.981, 19.117], [6.24, 1.447, 24.586], [1.749, 3.574, 16.273], [5.527, 6.409, 19.466], [7.683, 1.447, 23.064], [9.407, 6.639, 20.404], [2.43, 1.448, 23.052], [7.947, 4.98, 20.923], [7.892, 8.368, 20.968], [9.094, 6.694, 22.584], [5.502, 6.93, 15.903], [1.199, 8.388, 18.956], [6.674, 8.303, 19.33], [3.84, 6.696, 22.574], [5.605, 2.218, 14.95], [4.721, 4.282, 15.143], [10.239, 6.921, 16.034], [4.296, 8.455, 13.165], [1.568, 4.869, 18.084], [3.385, 5.976, 13.3], [0.149, 3.073, 18.672], [5.218, 1.28, 17.232], [9.426, 2.709, 16.62], [2.711, 1.536, 12.09], [1.797, -0.167, 13.458], [-0.103, 8.362, 20.622], [5.164, 5.296, 16.46], [2.662, 1.372, 20.924], [3.206, 2.685, 13.646], [4.23, -0.118, 17.378], [6.602, 4.674, 17.114], [2.318, 4.656, 14.618], [0.194, -0.304, 19.078], [2.652, 6.948, 18.865], [8.087, 1.377, 17.366], [8.144, 7.393, 15.786], [1.739, 6.133, 16.234], [9.862, 4.813, 16.707], [6.474, 9.53, 12.108]]}, "run_times": ["melt and quench of 2 cells with the learned potential PET-MAD, 64 runs (169 atoms): 2,076 to 7,426 s each on 4 vCPUs (AMD EPYC, Intel Xeon).", "r²SCAN relaxation, 126 runs (169 atoms): 527 to 4,284 s each on 16 vCPUs (AMD EPYC, Intel Xeon).", "HSE06 single point, 4 runs (169 atoms): 1,064 to 1,341 s each on 16 vCPUs (AMD EPYC, Intel Xeon).", "r²SCAN relaxation, with no result as it passed its time limit: 21,604 s on 16 vCPUs (Intel Xeon)."]}